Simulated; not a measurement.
{"formula": "PdIrTeO6", "space_group": "P-31c", "property": "orbital make-up of the electronic states", "method": {"name": "r²SCAN, with Löwdin's projections of the states", "program": "our DFT code", "known_error": "In our tests on 61 crystals, our DFT code and VASP agreed within 0.05 eV on a centre and 1 point on a share nine times in ten, but another choice of orbitals often changes a share by 10 to 60% of itself, and typically moves a centre by 0.1 eV, or by 0.3 for an early metal's d and 0.7 for a metal's p."}, "notes": ["Our DFT code projects the states on free atoms' orbitals, made orthogonal by Löwdin's method, and our own script averages over energy, so counts and shares are approximate.", "A shell's centre is the mean energy of the middle 80% of its filled states, over all its element's atoms, and its marks are the means around their 10% and 90% points. Its count includes its share of the bonds, so a formally empty shell has one too.", "What a shell has below the lowest energy that is counted, as in the 2s bands of N, O and F, is left out, so its count can be short.", "Energies are from the Fermi level, and states are counted down to −12 eV, or −17 for Te 5s. A shell may have gaps between its marks, so its centre is a mean and needn't be a level. Weight in a distant band can pull a mark far out, and the centre too.", "Densities of states are of both spins, and are converged to about 5%, except beside narrow peaks and in dips. Those at the Fermi level are averaged over about 0.1 eV, so beside a steep edge they take in its tail.", "The rest of the states lies in shells that aren't named, such as most elements' outer s, or in no orbital, as between the atoms. Most metals' empty p shells aren't projected on, so their neighbours' counts and shares take in part of that weight.", "These states are calculated without spin–orbit coupling, which would split Ir 5d and Te 5p.", "The remaining notes are on the crystal's structure and ground state.", "Without a U, r²SCAN can turn an insulating oxide or halide with moments into a metal.", "r²SCAN can give a metal moments that are too large, or that the real one lacks, and can choose the wrong order."], "structure": {"cell": {"a": 5.199, "c": 9.028}, "sites": [["Pd", "2b", 0, 0, 0], ["Ir", "2c", "1/3", "2/3", 0.25], ["Te", "2d", "2/3", "1/3", 0.25], ["O", "12i", -0.0039, 0.3583, 0.1322]], "relaxed_in": "r²SCAN", "starting_structure": "a calculated one from the Alexandria database"}, "values": {"filled_shells": {"Pd 4d": {"electrons_per_atom": 8.4, "centre_eV": -2.73, "lower_mark_eV": -5.8, "upper_mark_eV": -1.2}, "Ir 5d": {"electrons_per_atom": 6.7, "centre_eV": -3.41, "lower_mark_eV": -7.6, "upper_mark_eV": -0.3}, "Te 5s": {"electrons_per_atom": 0.9, "centre_eV": -10.55, "lower_mark_eV": -11.5, "upper_mark_eV": -2.4}, "Te 5p": {"electrons_per_atom": 1.3, "centre_eV": -7.2, "lower_mark_eV": -8.1, "upper_mark_eV": -3.6}, "O 2p": {"electrons_per_atom": 4.9, "centre_eV": -4.65, "lower_mark_eV": -7.7, "upper_mark_eV": -1.6}}, "states_at_the_fermi_level_per_eV_per_atom": 0.34, "mean_states_per_eV_per_atom_in_ranges_from_the_fermi_level": {"−1.5 to 0 eV": 0.52, "−0.3 to 0 eV": 0.47, "0 to 0.3 eV": 0.31, "0 to 1.5 eV": 0.22}, "shares_at_the_fermi_level_percent": {"Ir 5d": 50, "O 2p": 38, "Pd 4d": 8, "Te 5p": 1, "the rest": 3}, "states_at_the_fermi_level_per_eV_per_atom_of_its_element": {"Pd 4d": 0.24, "Ir 5d": 1.51, "Te 5s": 0.012, "Te 5p": 0.045, "O 2p": 0.19}}, "ground_state": {"method": "r²SCAN", "program": "our DFT code", "energy_above_hull_meV_per_atom": 86, "magnetic_order": "ferrimagnetic"}, "notes_on_the_results": {"notes": ["Within 1.5 eV of the Fermi level the density of states, per eV and atom and averaged over about 0.1 eV, is highest (0.70) at −0.75 eV. It stays above half of that from −1.18 to −0.03 eV. Within 1.5 eV of the Fermi level it is lowest (0.029) at the upper end of that range.", "The remaining notes are on the crystal's structure and ground state.", "Spin–orbit coupling takes the ground state's density of states at the Fermi level from 0.34 to 0.26 per eV per atom."]}, "run_times": {"this_property": ["Our DFT code, r²SCAN single point with density of states (18 atoms, 256 k-points, 1,800-point k-mesh for the density of states, spin-polarised): 2.1 min on 16 vCPUs (AMD EPYC)."]}}